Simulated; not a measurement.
{"formula": "AgMgPdF6", "space_group": "C2/c", "property": "magnetic ordering temperature, exchange couplings and magnons", "method": {"name": "r²SCAN fit to collinear orders' energies, with a classical Monte Carlo", "program": "The DFT code and UppASD 6.0.2", "known_error": "On insulators in our tests, it came within a quarter of the measured ordering temperature for 8 of 17, and was mostly too high."}, "notes": ["These values belong to the calculated collinear order, which may well not be the real one, and another order would have others.", "The couplings are from the energies of collinear orders, with the relaxed crystal held. 15 runs were made, in cells of up to 72 atoms. The k-meshes have 24 to 54 points.", "The model leaves out anisotropy, which can hold a collinear order against a small gain.", "The Curie–Weiss temperature is much rougher than an ordering temperature, and can have the wrong sign where couplings compete.", "A coupling's neighbours are the number of such pairs that an atom of its first site has, on average.", "With the same couplings, quantum spins S would have mean-field and Curie–Weiss temperatures (S + 1)/S times as large as these classical ones.", "The remaining notes are on the crystal's structure and ground state.", "r²SCAN can choose the wrong magnetic order, or give one to a crystal that really has none."], "caution": "Some of these results are doubtful; see the notes after them.", "values": {"neel_temperature_K": null, "mean_field_temperature_K": null, "curie_weiss_temperature_K": 6.5, "model_keeps_the_order": false, "magnon_bandwidth_meV": null, "mean_spins_with_what_they_induce_μB": {"Pd": 1.0}, "chief_couplings": [{"pair": "Pd–Pd", "distance_Å": 5.3, "neighbours": 4, "spins": "opposed", "J_meV": 0.29}, {"pair": "Pd–Pd", "distance_Å": 5.43, "neighbours": 2, "spins": "parallel", "J_meV": -0.45}, {"pair": "Pd–Pd", "distance_Å": 5.84, "neighbours": 2, "spins": "parallel", "J_meV": 0.04}, {"pair": "Pd–Pd", "distance_Å": 5.95, "neighbours": 2, "spins": "opposed", "J_meV": 0.41}, {"pair": "Pd–Pd", "distance_Å": 5.98, "neighbours": 2, "spins": "opposed", "J_meV": 0.11}, {"pair": "Pd–Pd", "distance_Å": 7.95, "neighbours": 2, "spins": "parallel", "J_meV": -0.06}, {"pair": "Pd–Pd", "distance_Å": 7.98, "neighbours": 2, "spins": "parallel", "J_meV": 0.2}]}, "structure": {"cell": {"a": 5.425, "b": 9.109, "c": 10.11, "beta": 90.41}, "sites": [["Ag", "4a", 0, 0, 0], ["Mg", "4e", 0, 0.3249, 0.25], ["Pd", "4e", 0, 0.661, 0.25], ["F", "8f", 0.1401, 0.4961, 0.1468], ["F", "8f", 0.1574, 0.18, 0.1367], ["F", "8f", 0.1766, 0.1846, 0.6481]], "relaxed_in": "r²SCAN", "starting_structure": "a calculated one from the Alexandria database"}, "ground_state": {"method": "r²SCAN", "program": "dft", "energy_above_hull_meV_per_atom": 66, "magnetic_order": "antiferromagnetic", "kind_of_order_is_decided_in_this_method": false}, "notes_on_the_results": {"notes": ["They are fitted to E = −Σ J e·e over pairs of unit vectors, so a positive J favours parallel spins. There are 7 couplings, out to 8.0 Å, which take in those of longer bonds. The fit misses the energies by 0.01 meV per spin, where those energies span 2.2 meV per spin. One of the orders lies 2.2 meV per spin below the calculated order.", "All of one atom's couplings add up to: Pd −2.71 meV. In such a sum each counts as positive where it favours this order. In the model, parallel spins lie 2.2 meV per spin below this order, with the structure held.", "Cooled in UppASD, the model ends in a spiral or canted state, 2.4 meV per spin below this order. In that state the Pd–Pd pairs at 5.30 Å that are opposed in this order have a mean cosine of +0.50, and the Pd–Pd pairs at 5.95 Å that are opposed in this order have a mean cosine of +0.77.", "In a classical Monte Carlo (UppASD) the cooled state orders at 5.2 K, against 8.3 K in mean field. Since that state isn't the collinear order that was calculated, neither of its temperatures is given as a value.", "The remaining notes are on the crystal's structure and ground state.", "The crystal's relaxation began in space group P-31c with 18 atoms in the primitive cell, and didn't keep that symmetry.", "The magnetic order is undecided, since the states that were compared may fill their orbitals differently.", "Against the structure on which the magnetic orders were first compared, the lowest one's relaxation strains the crystal by up to 2.9% and shifts atoms by up to 0.13 Å.", "Without a U, the gap in r²SCAN of a compound with moments on an open d shell can be several times too narrow."]}, "run_times": {"this_property": ["r²SCAN single point, 15 runs (spin-polarised): from 23 s (36 atoms, 54 k-points) to 75 s (72 atoms, 24 k-points) on 16 vCPUs, summing to 12 min.", "UppASD, classical Heisenberg Monte Carlo temperature scan with the model's ground state (4 spins and 32 couplings per cell, supercells of some thousands of spins): 43 s on 16 vCPUs (AMD EPYC).", "Together these used 3.3 vCPU-hours."]}}